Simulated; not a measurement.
{"formula": "Na3NiRh3O8", "space_group": "R-3m", "property": "band gap", "method": {"name": "HSE06, without phonons or spin–orbit coupling", "program": "dft", "known_error": "In our tests HSE06 and r²SCAN disagreed on which magnets are half-metals, as on Co₂MnSi and Co₂FeSi, and we have no test of one spin's gap against measurement."}, "notes": ["HSE06 exaggerates a metal's splitting of the spins, and can make a half-metal of one that really has no such gap, or no moments.", "The calculation keeps the crystal's symmetry, so it could miss a gap that needs orbitals or charges to order, or atoms to pair.", "Spin–orbit coupling, which is left out, can open a gap in a partly filled 4d or 5d shell.", "An atomic sphere holds only a third to three quarters of a 4d or 5d ion's spin.", "The remaining notes are on the crystal's structure and ground state.", "r²SCAN+U can choose the wrong magnetic order, or give one to a crystal that really has none."], "caution": "The crystal's structure or ground state is in some doubt; see the notes after the results.", "values": {"band_gap_eV": 0.0, "gap_of_one_spin_eV": 3.61, "sizes_of_the_largest_moments_within_atomic_spheres_μB": {"Ni": 1.56, "Rh": 0.32}}, "structure": {"cell": {"a": 6.086, "c": 15.707}, "sites": [["Na", "9d", 0.5, 0, 0.5], ["Ni", "3a", 0, 0, 0], ["Rh", "9e", 0.5, 0, 0], ["O", "6c", 0, 0, 0.2654], ["O", "18h", 0.1646, 0.8354, 0.6027]], "relaxed_in": "r²SCAN+U (U = 2.4 eV on Ni)", "starting_structure": "a calculated one from the Alexandria database"}, "ground_state": {"method": "r²SCAN+U", "program": "dft", "energy_above_hull_meV_per_atom": 25, "band_gap_eV": 0.0, "magnetic_order": "ferrimagnetic"}, "notes_on_the_results": {"notes": ["It is a half-metal in HSE06: the spin of the negative moments has a gap of 3.61 eV, with the Fermi level about 1.3 eV above the gap's lower edge.", "In r²SCAN+U it is a half-metal too.", "The remaining notes are on the crystal's structure and ground state.", "The ground state's Fermi level lies about 0.4 eV below a gap of about 1.3 eV, with 2 holes between them for every 15 atoms.", "The crystal comes out as a metal with its U, which suits insulators: a U favours moments, and an order of charges or orbitals that would open a gap can be missed.", "The ground state leaves out spin–orbit coupling, which is strong on Rh, and can change or remove the moments, and with them the order and any gap."]}, "run_times": {"this_property": ["HSE06 single point with band energies, 2 runs (15 atoms, 108 k-points, bands at 9 k-points, spin-polarised): 2.0 to 2.4 min each on 16 vCPUs (Intel Xeon).", "PBEsol+U single point, 6 runs (15 atoms, 16 k-points, spin-polarised): 6 to 15 s each on 4 vCPUs (Intel Xeon), summing to 62 s.", "PBEsol+U search for the lowest filling of the orbitals (15 atoms, 16 k-points, spin-polarised, light settings): 18 s on 4 vCPUs (Intel Xeon).", "Together these used 76 vCPU-minutes."]}}